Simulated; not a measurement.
{"formula": "Cs2CeSe2Cl2", "space_group": "I4/mmm", "property": "spin–orbit splittings at the band edges", "method": {"name": "r²SCAN with spin–orbit coupling", "program": "dft", "known_error": "In our tests on 11 semiconductors with no atom heavier than tellurium, r²SCAN's split-off energies were typically 5% under the measured ones (in Carrier and Wei, arXiv:cond-mat/0403409), while its gaps are usually too narrow, and its spin splittings have had only one test against measurement (Sakano et al., arXiv:1205.3005)."}, "notes": ["The bands, and so the gap, were made self-consistent with spin–orbit coupling, with no atom moved.", "The crystal has an inversion, which with time reversal keeps every level twofold, so no band's spins are split.", "Coordinates of k are in the reciprocal axes of the conventional cell."], "caution": "The crystal's structure or ground state is in some doubt; see the notes after the results.", "structure": {"cell": {"a": 5.538, "c": 17.344}, "sites": [["Cs", "4e", 0, 0, 0.3573], ["Ce", "2a", 0, 0, 0], ["Se", "4c", 0, 0.5, 0], ["Cl", "4e", 0, 0, 0.1586]], "relaxed_in": "r²SCAN+rVV10", "starting_structure": "a calculated one from the Alexandria database"}, "values": {"r²SCAN_gap_without_the_coupling_eV": 0.38, "r²SCAN_gap_with_the_coupling_eV": 0.25, "valence_top_at": "zone-boundary point k = (0.5, 0.5, 0)", "conduction_bottom_at": "zone-boundary point k = (0.5, 0.5, 0)", "valence_spin_splitting_meV": 0, "valence_spin_splitting_coefficient_α_eV_Å": 0, "conduction_spin_splitting_meV": 0, "conduction_spin_splitting_coefficient_α_eV_Å": 0}, "ground_state": {"method": "r²SCAN+rVV10", "program": "dft", "energy_above_hull_meV_per_atom": 97, "magnetic_order": "none"}, "notes_on_the_results": {"notes": ["Without the coupling, neither edge is a threefold level that lies clear of the other bands, so no split-off energy is given.", "The remaining notes are on the crystal's structure and ground state.", "In r²SCAN+rVV10, a gap as narrow as this crystal's is often half the real one, or less."]}, "run_times": {"this_property": ["r²SCAN single point, 2 runs (7 atoms): 5 s (147 k-points) and 10 s (32 k-points) on 4 vCPUs.", "r²SCAN single point with band energies, 2 runs (7 atoms, 100 k-points): 11 s (bands at 59 k-points) and 21 s (bands at 16 k-points) on 4 vCPUs.", "r²SCAN+SOC single point with band energies (7 atoms, 75 k-points, with a search for the band edges over many further k-points): 12 s on 16 vCPUs (Intel Xeon).", "Together these used 6.3 vCPU-minutes."]}}